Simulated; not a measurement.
{"property": "XPS core-level shifts at a defect", "host": "α-Al₂O₃", "formula": "Al2O3", "space_group": "R-3c", "defect": "C on a site of Al next to C on a site of Al", "symbol": "C_Al–C_Al(+2)", "charge": 2, "series": ["Core-level shifts of C in α-Al₂O₃", "Core-level shifts of the host's atoms around a guest on a site of Al next to C on a site of Al in α-Al₂O₃"], "method": "Every value is calculated by DFT, and not measured, in the plane-wave PAW program VASP 6.6.1. The cell has 190 sites, on a lattice from r²SCAN in our DFT code, with one mean-value k-point, a cutoff of 410 eV and the PAW files Al_GW, C and O. The start is the lowest state of this charge in an earlier search of many sites, shapes and spins, in r²SCAN and HSE06. Its relaxation is in the meta-GGA r²SCAN, as a closed shell. That state's bonds, charges and core levels are used to choose at most three atoms, within 5.5 Å of the defect. On that structure, r²SCAN, the screened hybrid HSE06 and the GGA PBEsol give each one's binding energy as the difference of two total energies (ΔSCF), without and with a whole core hole. Its electron leaves the cell, the valence electrons relax, and the atoms and the other core electrons are held. The hole has no spin, and there is no spin–orbit coupling. Such an energy holds a constant of the PAW file, so only its shift is given, from a reference in the same supercell. Our own code aligns each cell with the perfect one by its far atoms' core levels, and takes out the potential of a charged defect's images, as Kumagai and Oba's point charges (Phys. Rev. B 89, 195205) in the crystal's calculated static permittivity. Bader charges are from critic2, with the smooth valence density summed in the whole density's basins, so they can differ from all-electron ones. The warm-ups start from neutral atoms' density, which in a charged cell draws a harmless warning from VASP's mixer (BRMIX).", "definitions": "A positive shift is to a higher binding energy. It's that between two peaks of one sample, with one Fermi level, in the limit of few defects. A defect that moves the Fermi level also moves all the peaks together, which isn't counted. A charged defect's own potential is counted, with no screening by free carriers or by a nearby defect of the other sign. The initial-state part is from the Kohn–Sham core level in the ground state, and the screening part is the rest, which is negative where the electrons screen the hole better than at the reference. The final state is the one that an SCF with a closed shell reached, and there are no satellites, widths or intensities. Few atoms lie beside a dilute defect, so a shift doesn't show that its peak could be seen. A small v is a vacancy.", "lab_check": "This method missed its lab check, whose mark was a mean miss of 25%. On 36 shifts of a host's atom with one or two known bonds changed, r²SCAN's mean miss was 0.63 eV, or 56% of the measured shifts' mean size (59% in HSE06 and 52% in PBEsol). Of the 34 that were measured at 0.3 eV or more, it gave 33 the right sign and 1 almost no shift, but it gave the smaller shift of Si–H in silicon the wrong sign. All are lines of O, C, Si, Ge or As, so no metal's line was checked, and none was measured at a lone defect in a bulk crystal. They are of the same bond at a surface, at an interface or in a film, where its strain, screening and charge differ. Our shift was too large in 13 of the 14 where our defect was charged (mostly O–H), and too small in 15 of the 22 where it was neutral. On 6 shifts between two forms of a guest, mostly in heavily doped or implanted samples, r²SCAN's mean miss was 2.55 eV (89%), with every sign right. Most of that miss is from two shifts in SiO₂ between forms of opposite charge, which it made about 2.5 times too large.", "known_error": "In our tests in r²SCAN, a cell about twice as large moved 35 shifts at 16 charged defects by a mean 0.02 eV (1.5% of their mean size) and at most 0.08, and 12 shifts at 6 neutral ones by a mean 0.04 eV (6%) and at most 0.15, at a deep defect in silicon. A cutoff of 600 eV with harder PAW files for the light elements moved 20 shifts by a mean 0.01 eV (0.7%). Like atoms' core levels in the perfect cells differ by up to 0.04 eV, and mostly by under 0.01, so a shift of under 0.1 eV means little. Searching 61 defects again, with three times the random moves, found a lower state at 7 of their 183 stable charges (4%).", "notes": ["In our tests on a few gas molecules, the frozen core of this PAW file for Al put two Al 2p shifts a mean 0.15 eV (12%) off all-electron ΔSCF's in PySCF."], "lines": [{"line": "C 1s", "atom": "C1", "which": "the defect's own C", "neighbours_in_r²SCAN": "3 O at 1.27 to 1.32 Å", "Bader_charge_in_r²SCAN_e": 2.3, "against": "the line of C_Al(+1) in the same crystal", "note": "With the hole the lowest empty level lies only 0.07 eV in r²SCAN and 0.08 eV in PBEsol above the highest filled one, at this k-point. So some charge may have fallen towards that hole, or another final state may lie close by, and this shift is less sure. With the hole in the reference the lowest empty level lies only 0.16 eV in r²SCAN and 0.14 eV in PBEsol above the highest filled one, at this k-point. So some charge may have fallen towards that hole, or another final state may lie close by, and this shift is less sure.", "shift_eV": {"r²SCAN": 0.09, "HSE06": 0.03, "PBEsol": 0.12}, "agreement_between_methods": "The three methods don't settle the sign, as at least one is within 0.1 eV of zero. They span 0.09 eV.", "parts_in_r²SCAN_eV": {"initial_state": -0.06, "screening": 0.15}, "alignment_and_images_included_in_r²SCAN_eV": 0.24, "reference_sites_in_r²SCAN": [{"neighbours": "3 O at 1.30 Å", "Bader_charge_e": 2.31}]}, {"line": "O 1s", "atom": "O4", "which": "the O whose bonds the defect changes most, or one of several such, which is on or near a site of its own, 1.3 Å from the nearest part of the defect", "neighbours_in_r²SCAN": "1 C at 1.27 Å and 2 Al at 1.96 to 2.21 Å", "Bader_charge_in_r²SCAN_e": -1.34, "against": "the line of O in the perfect crystal", "shift_eV": {"r²SCAN": 2.77, "HSE06": 2.77, "PBEsol": 2.64}, "agreement_between_methods": "The three methods agree on the sign. They span 0.13 eV, or 5% of their mean size.", "parts_in_r²SCAN_eV": {"initial_state": 2.76, "screening": 0.01}, "alignment_and_images_included_in_r²SCAN_eV": 0.54, "reference_sites_in_r²SCAN": [{"neighbours": "4 Al at 1.86 to 1.97 Å", "Bader_charge_e": -1.67}]}, {"line": "Al 2p", "atom": "Al19", "which": "the Al whose bonds the defect changes most, or one of several such, which is on or near a site of its own, 3.1 Å from the nearest part of the defect", "neighbours_in_r²SCAN": "6 O at 1.79 to 2.26 Å", "Bader_charge_in_r²SCAN_e": 2.5, "against": "the line of Al in the perfect crystal", "shift_eV": {"r²SCAN": 0.8, "HSE06": 0.8, "PBEsol": 0.79}, "agreement_between_methods": "The three methods agree on the sign. They span 0.01 eV, or 1% of their mean size.", "parts_in_r²SCAN_eV": {"initial_state": 0.78, "screening": 0.02}, "alignment_and_images_included_in_r²SCAN_eV": 0.47, "reference_sites_in_r²SCAN": [{"neighbours": "6 O at 1.86 to 1.97 Å", "Bader_charge_e": 2.51}]}], "structure_in_r²SCAN": {"shape": "One C lies 0.88 Å from a 6-fold site of Al, with 3 O at 1.27 to 1.32 Å. One C lies 0.88 Å from a 6-fold site of Al, with 3 O at 1.27 to 1.32 Å. Those two atoms are 3.56 Å apart.", "largest_force_eV_per_Å": 0.02, "nearest_and_most_shifted_atoms": {"columns": "atom, x, y and z (Å from the defect's middle), Bader charge (e), and initial-state shift (eV; Al 2p, C 1s and O 1s) from its own site in the perfect crystal, or for one of the defect's own atoms from its reference", "rows": ["C1 -0.006 -1.385 1.118 +2.30 -0.06", "C2 0.007 1.385 -1.117 +2.31 -0.06", "O3 0.635 0.282 -1.198 -1.34 +2.76", "O4 -0.635 -0.282 1.199 -1.34 +2.76", "O5 -1.307 1.395 -1.102 -1.38 +3.00", "O6 1.307 -1.394 1.101 -1.38 +3.00", "O7 -0.664 -2.528 1.122 -1.39 +2.98", "O8 0.664 2.529 -1.122 -1.39 +2.98", "O9 0.754 -2.863 3.272 -1.67 +0.73", "O10 -0.754 2.863 -3.271 -1.67 +0.73", "O11 1.668 1.312 -3.290 -1.67 +0.62", "O12 -1.668 -1.312 3.292 -1.67 +0.62", "O13 -0.919 -0.021 -3.291 -1.67 +0.43", "O14 0.919 0.020 3.291 -1.67 +0.43", "O15 -0.766 2.662 1.218 -1.64 -0.36", "O16 0.765 -2.663 -1.217 -1.64 -0.36", "Al17 -0.059 4.170 -1.983 +2.51 +0.90", "Al18 0.059 -4.170 1.984 +2.51 +0.90", "Al19 2.412 -2.812 2.471 +2.50 +0.78"]}, "references": {"C_Al(+1)": "One C lies 0.86 Å from a 6-fold site of Al, with 3 O at 1.30 Å."}, "primitive_cell_Å": ["-4.7596 0.0000 0.0000", "2.3798 -4.1219 0.0000", "-2.3798 1.3740 4.3321"], "supercell_matrix": [[-2, -3, -1], [0, 2, -1], [3, 0, -1]], "nearest_image_Å": 12.7}, "run_times": ["r²SCAN relaxation in VASP, with core levels and a triplet's single point, 2 runs (190 atoms): 694 to 1,037 s each on 16 vCPUs (AMD EPYC, Intel Xeon).", "r²SCAN relaxation of the perfect cell in VASP, with core levels and Bader charges (190 atoms): 284 s on 16 vCPUs (AMD EPYC).", "r²SCAN single point in VASP, and its Bader charges in critic2, 3 runs (190 atoms): 224 to 270 s each on 16 vCPUs (AMD EPYC).", "r²SCAN single points without a core hole and with each, in VASP, from a semilocal warm-up, 4 runs (190 atoms): 305 to 1,157 s each on 16 vCPUs (AMD EPYC).", "HSE06 single point without a core hole, in VASP, from a semilocal warm-up, 3 runs (190 atoms): 925 to 1,161 s each on 16 vCPUs (AMD EPYC, Intel Xeon).", "HSE06 single point with a core hole, in VASP, from a semilocal warm-up, 6 runs (190 atoms): 913 to 1,529 s each on 16 vCPUs (AMD EPYC, Intel Xeon).", "PBEsol single points without a core hole and with each, in VASP, from a semilocal warm-up, 4 runs (190 atoms): 150 to 473 s each on 16 vCPUs (AMD EPYC).", "PBEsol single point without a core hole, in VASP, from a semilocal warm-up (190 atoms): 63 s on 16 vCPUs (Intel Xeon)."]}